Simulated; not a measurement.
{"formula": "Zr5Pb3", "space_group": "P6_3/mcm", "property": "relaxed structure and ground state", "method": {"name": "vdW-DF2", "program": "VASP 6.6.1", "in_general": "The crystal is relaxed with density functional theory in VASP, a plane-wave PAW code, using vdW-DF2, a nonlocal van der Waals functional, with spin. DFT starts from a learned potential's guess (PET-MAD or PET-OMat) where that lies near the starting structure, and from the starting structure too where the guess goes far. A few collinear magnetic orders are tried wherever a moment survives, and the relaxation keeps the starting symmetry unless such an order lowers it. All this is at 0 K, for perfectly ordered crystals, without zero-point energy, spin–orbit coupling or a Hubbard U. VASP gives the energies, forces and stresses, and our own optimiser moves the atoms and the cell, with the stress corrected for the finite cutoff."}, "values": {"volume_Å3_per_atom": 25.54, "density_g_per_cm3": 8.76, "formation_energy_eV_per_atom": -0.057, "band_gap_eV": 0.0, "magnetic_order": "none"}, "structure": {"cell": {"a": 8.862, "c": 6.01}, "sites": [["Zr", "4d", "1/3", "2/3", 0], ["Zr", "6g", 0.2426, 0, 0.25], ["Pb", "6g", 0.6095, 0, 0.25]], "relaxed_in": "vdW-DF2", "starting_structure": "a measured one from the Crystallography Open Database", "before_relaxation": {"space_group": "P6_3/mcm", "cell": {"a": 8.529, "c": 5.852}, "sites": [["Zr", "4d", "1/3", "2/3", 0], ["Zr", "6g", 0.25, 0, 0.25], ["Pb", "6g", 0.61, 0, 0.25]]}}, "measured": ["Measured at an unlisted temperature: a = 8.529 Å and c = 5.852 Å (Monatshefte für Chemie 84, 169, 1953; COD 1522609). The relaxed volume is 10.9% larger. In the measured cell, the relaxed fractional coordinates put every atom within 0.07 Å of its measured place."], "notes_on_the_results": {"notes": ["Relaxed Zr₅Pb₃: space group P6_3/mcm, 16 atoms in the primitive cell, 25.54 Å³ per atom, 8.76 g/cm³", "Neighbours: Zr1 has 8 Zr (2 at 3.00 and 6 at 3.74 Å) and 6 Pb at 3.12 Å. Zr2 has 5 Pb (2 at 3.03, 1 at 3.25 and 2 at 3.28 Å) and 10 Zr (4 at 3.69, 2 at 3.72 and 4 at 3.74 Å). Pb has 9 Zr at 3.03 to 3.28 Å and 2 Pb at 3.58 Å.", "Formation energy: −0.057 eV per atom, from hcp Zr (space group P6_3/mmc) and fcc Pb (space group Fm-3m).", "Magnetism: no moments. No lower state came from starting with parallel spins. The first, coarse run had moments, which died in the relaxation.", "Band gap (vdW-DF2): none, so it is a metal. The density of states at the Fermi level, averaged over about 0.1 eV, is 0.80 per eV per atom."]}, "run_times": {"this_calculation": ["VASP, vdW-DF2 single point, 4 runs (16 atoms): from 75 s (12 k-points, spin-polarised, light settings) to 2.6 min (175 k-points) on 32 vCPUs (AMD EPYC), summing to 8.5 min.", "The learned potential PET-OMat, finite-difference Hessian to precondition DFT's relaxation, 3 runs (16 atoms): 7 to 10 s each on 4 vCPUs (AMD EPYC), summing to 26 s.", "VASP, vdW-DF2 relaxation, 3 runs (16 atoms, 3 steps): from 7.3 min (175 k-points) to 8.6 min (80 k-points, spin-polarised) on 32 vCPUs, summing to 24 min.", "VASP, vdW-DF2 single point with band energies (16 atoms, 175 k-points, bands at 47 k-points): 7.7 min on 32 vCPUs (AMD EPYC).", "Together these used 22 vCPU-hours."]}}